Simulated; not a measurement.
{"formula": "CsK2WF6", "space_group": "P2_1/c", "property": "electric field gradients and quadrupole couplings", "method": {"name": "r²SCAN+U (U = 3 eV on W)", "program": "dft", "known_error": "In our tests on 74 crystals, none a known magnet or with a U, 83 quadrupole couplings lay typically 10% from the measured ones, but small ones can be far off, and in four salts with nearly degenerate d orbitals Fe's Mössbauer splittings were mostly 1.6 to 3 times too large."}, "notes": ["The gradients are for atoms at rest. Vzz is the tensor's principal value of largest size. A coupling is the size of eQVzz/h, for the isotope's tabulated quadrupole moment Q (Stone, IAEA, INDC(NDS)-0833, 2021). A site's number counts its element's sites in the structure's order.", "Spin–orbit coupling is left out, which can move the gradients at and beside W. In our tests it moved some heavy elements' by next to nothing, and Bi's in Bi₂Se₃ by over half.", "We haven't compared a gradient at W with measurement, so the known error doesn't cover it.", "The gradients are those of the magnetic state, whose order, uneven filling of the orbitals or slight distortion can give a site a gradient or an asymmetry that the structure's symmetry forbids. Where it makes a site's atoms differ, the largest is given. An NQR line leaves out the hyperfine field of that order, which would split it.", "The remaining notes are on the crystal's structure and ground state.", "The gap in r²SCAN+U may be too narrow, but a U on Mo or W can also open a gap in a crystal that is really a metal.", "The magnetic orders were compared without spin–orbit coupling, which is strong on W, and can change which is lowest.", "r²SCAN+U can choose the wrong magnetic order, or give one to a crystal that really has none."], "caution": "The crystal's structure or ground state is in some doubt; see the notes after the results.", "structure": {"cell": {"a": 6.388, "b": 6.857, "c": 10.833, "beta": 124.75}, "sites": [["Cs", "2a", 0, 0, 0], ["K", "4e", 0.2193, 0.0268, 0.7266], ["W", "2d", 0.5, 0, 0.5], ["F", "4e", 0.1997, 0.1452, 0.4829], ["F", "4e", 0.2295, 0.7186, 0.8757], ["F", "4e", 0.4408, 0.1324, 0.309]], "relaxed_in": "r²SCAN+U (U = 3 eV on W)", "starting_structure": "a calculated one from the Alexandria database"}, "values": {"sites": {"Cs": {"Vzz_1e21_V_per_m2": -13.4, "asymmetry": 0.43, "isotope": "133Cs", "quadrupole_coupling_size_MHz": 1.12, "highest_NQR_line_MHz": 0.234}, "K": {"Vzz_1e21_V_per_m2": -1.86, "asymmetry": 0.78, "Vzz_axis": "at 46° to its shortest bond (to F)", "isotope": "39K", "quadrupole_coupling_size_MHz": 2.71, "highest_NQR_line_MHz": 1.48}, "W": {"Vzz_1e21_V_per_m2": -5.68, "asymmetry": 0.48}, "F1": {"Vzz_1e21_V_per_m2": 7.42, "asymmetry": 0.08}, "F2": {"Vzz_1e21_V_per_m2": 7.5, "asymmetry": 0.09}, "F3": {"Vzz_1e21_V_per_m2": 7.39, "asymmetry": 0.02}}}, "ground_state": {"method": "r²SCAN+U", "program": "dft", "energy_above_hull_meV_per_atom": 37, "magnetic_order": "ferromagnetic", "kind_of_order_is_decided_in_this_method": false}, "notes_on_the_results": {"notes": ["The remaining notes are on the crystal's structure and ground state.", "The lowest calculated mixture of competing phases rests on the fitted energy of W, with which that metal's compounds are usually off by 0.1 eV for each of its atoms, and seldom by over 0.3. Alloys and other metal-rich compounds of W are left out in r²SCAN+U, and one of them might lower the mixture.", "The magnetic order is undecided, since the lowest states are too close to rank with confidence.", "The gap depends on the order: in r²SCAN+U and on the same k-points, another state, with opposed spins and no net moment, has a gap that is 0.09 eV wider."]}, "run_times": {"this_property": ["r²SCAN+U single point with electric field gradients (20 atoms, 120 k-points, spin-polarised): 46 s on 16 vCPUs (Intel Xeon)."]}}